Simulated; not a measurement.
{"material": "HfO2 with Y on 12.5% of the cation sites, Si on 6.25% of the cation sites and compensating vacancies on 3.12% of the O sites, stress-free", "series": ["Fluorite oxides with 4 Y on cation sites, 2 Si on cation sites and 2 anion vacancies, in a cell of 32 formula units, stress-free: the host changes", "HfO2 with 4 X on cation sites, 2 Si on cation sites and 2 anion vacancies, in a cell of 32 formula units, stress-free: the element X changes", "HfO2 with 2n Y on cation sites, n Si on cation sites and n anion vacancies, in a cell of 32 formula units, stress-free: the number n changes", "HfO2 with 4 Y on cation sites, 2 X on cation sites and 2 anion vacancies, in a cell of 32 formula units, stress-free: the element X changes"], "method": "Plane-wave PAW DFT in our DFT code, with static nuclei, in a neutral periodic cell of 32 formula units, Hf26Y4Si2O62. Structures were searched with the learned potential PET-MAD, which also proposed the steps, and relaxed on r²SCAN+rVV10's forces at the k-point (¼, ¼, ¼). Values in r²SCAN, PBEsol and LDA are each relaxed again in that functional, on its own lattice, and HSE06's are single points on the r²SCAN+rVV10 structures. Energies, gaps and charges are taken on four k-points that include Γ, after a search for lower electronic states, which also tries spin in the main method, and in the others if the gap is narrow. A gap is between the last filled and the first empty level there, a defect's included. The smooth cutoff is centred at 570 eV, or 510 eV in HSE06. The cell's edges are free and its angles held, but for the monoclinic phase's own. The polar phase's long axis is a, its polar and spacer layers alternate along b, and its polar axis is c. Space groups are those of the pure oxides. Each phase was tested for a plateau by relaxing its atoms further, towards 0.001 eV/Å, and then its cell if they moved, and any fall of over 0.5 meV per formula unit was kept. The cations are in one fixed quasi-random arrangement. Coordinations are Hoppe's effective ones, with their weighted bond lengths. PET-MAD tried each compensating vacancy or guest anion on each site in turn, separately in each stress-free phase. With several such vacancies that reaches only a few of their arrangements, so a phase's lowest one may lie several to tens of meV per formula unit under the one that is given. The search for the tetragonal phase leans against forms in which Hf and Zr lose their eighth bond, and of two searches for a sevenfold phase, one that keeps it whole is preferred to one that half collapses. Two cells' levels are lined up by the mean electrostatic potential at their O atoms. There is no vibrational, surface or interface energy.", "known_errors": ["The checks against measurements give mean differences, for r²SCAN+rVV10 unless another method is named. Our marks were set beforehand. A value's is in brackets, and changes between compositions or stresses have to be within 50% of their size, with 80% going the right way.", "The polar phase's lattice constants, against measured ones of HfO2 with Ce, Y or Zr and of ZrO2: 0.6% off on 16 values (mark 1%). This met our marks.", "The HSE06 gap, against a film of Hf0.5Zr0.5O2: 6% too high on 1 value (mark 10%). This met our marks.", "The tetragonal phase's energy over the monoclinic's at 0 K, against the heats of that change in hot HfO2 and ZrO2: 28% too high on 2 values (mark 30%); the change is 98% off. This missed our marks.", "Whether the dopants with which one lab found a high remanent polarisation (Y, La, Sr, Ba, Nd, Sm and Er) favour polar over monoclinic HfO2, at 6.25%, more than those with a low one (Al, Ga, In, Mg, Co and Ni): 42 of 42 pairs go the right way. This met our marks. The order within either group wasn't tested.", "Which way HfO2's phases move with more Y, Sr, Ba, Mg or Ce, against experiment: 5 of 6 go the right way. This met our marks. The wrong one is Mg's.", "Other dopants weren't checked, nor the effects of vacancies or strain.", "VASP's r²SCAN+rVV10 differs by 6% on 23 energies (of 36 meV per formula unit on average).", "In undoped crystals, on 33 energies (of 47 meV per formula unit on average), the differences from the RPA are 6% for r²SCAN+rVV10, 33% for r²SCAN, 13% for PBEsol, 35% for LDA and 50% for HSE06.", "A doped cell's stress-free phases are searched twice, the second time harder. So a lower form may remain.", "Another quasi-random arrangement of the dopants changed 84 energies between phases by 24% on average, and 28 meV per formula unit at most."], "doubts": ["Some of these results are doubtful; see the notes after them."], "energy_over_the_polar_phase_meV_per_formula_unit": {"monoclinic (P2₁/c)": {"r²SCAN+rVV10": -7.1, "r²SCAN": -20.0, "PBEsol": -27.5, "LDA": -16.8, "HSE06": -30.2, "methods_agree_on_the_sign": "yes"}, "antipolar orthorhombic (Pbca)": {"methods_agree_on_the_sign": "no"}, "tetragonal (P4₂/nmc)": {"r²SCAN+rVV10": -56.7, "r²SCAN": -48.2, "PBEsol": -53.2, "LDA": -65.8, "HSE06": -51.7, "methods_agree_on_the_sign": "yes"}}, "lowest_of_these": {"r²SCAN+rVV10": "tetragonal", "r²SCAN": "tetragonal", "PBEsol": "tetragonal", "LDA": "tetragonal", "HSE06": "tetragonal"}, "r²SCAN+rVV10_over_the_polar_phase_in_two_other_quasi_random_arrangements_searched_once_meV_per_formula_unit": [{"monoclinic": -41.4, "antipolar": -1.0, "tetragonal": -76.8}, {"monoclinic": -43.1, "antipolar": -16.7, "tetragonal": -76.3}], "changes": {"from": "HfO2, stress-free", "the monoclinic (P2₁/c) phase's energy over the polar phase's, in meV per formula unit": {"r²SCAN+rVV10": 37.1, "r²SCAN": 41.7, "PBEsol": 33.3, "LDA": 32.8, "HSE06": 39.1, "methods_agree_on_the_sign": "yes"}, "the antipolar orthorhombic (Pbca) phase's energy over the polar phase's, in meV per formula unit": {"methods_agree_on_the_sign": "yes"}, "the tetragonal (P4₂/nmc) phase's energy over the polar phase's, in meV per formula unit": {"r²SCAN+rVV10": -138.0, "r²SCAN": -130.9, "PBEsol": -128.5, "LDA": -134.1, "HSE06": -128.9, "methods_agree_on_the_sign": "yes"}, "the polar phase's gap, in eV": {"r²SCAN+rVV10": -0.58, "r²SCAN": -0.41, "PBEsol": -0.46, "LDA": -0.46, "HSE06": -0.61, "methods_agree_on_the_sign": "yes"}, "the polar phase's last filled and first empty levels, in eV": {"HSE06": [0.13, -0.48]}}, "phases": {"polar orthorhombic (Pca2₁)": {"search": "PET-MAD relaxed 355 starts, of which 114 kept this phase, and r²SCAN+rVV10 refined 15.", "r²SCAN+rVV10": {"a_b_c_A": [5.259, 5.058, 5.093], "volume_per_cation_site_A3": 33.87, "by_element": {"Y": {"coordination": 6.7, "bond_A": 2.28, "bader_charge_e": 2.26}, "Hf": {"coordination": 6.3, "bond_A": 2.115, "bader_charge_e": 2.72}, "Si": {"coordination": 4.0, "bond_A": 1.664, "bader_charge_e": 3.3}, "O": {"coordination": 3.0, "bond_A": 2.065, "bader_charge_e": -1.39}}, "mean_anion_shifts_from_fluorite_A": {"tetragonal_along_a": 0.321, "polar_along_c": 0.208, "antipolar_along_c": 0.224}, "rms_shift_from_the_pure_phase_A": 0.28}, "r²SCAN": {"a_b_c_A": [5.3, 5.073, 5.114]}, "PBEsol": {"a_b_c_A": [5.251, 5.057, 5.091]}, "LDA": {"a_b_c_A": [5.189, 5.014, 5.045]}, "gap_eV": {"r²SCAN+rVV10": 4.4, "r²SCAN": 4.57, "PBEsol": 3.92, "LDA": 3.91, "HSE06": 5.53}, "lowest_sites_found": [{"what": "anion vacancy", "bonded_sites": ["Hf", "Hf", "Si"], "nearest_dopant_A": 2.2, "nearest_vacancy_A": 3.0}, {"what": "anion vacancy", "bonded_sites": ["Hf", "Si", "Si"], "nearest_dopant_A": 2.0, "nearest_vacancy_A": 3.0}]}, "monoclinic (P2₁/c)": {"search": "PET-MAD relaxed 187 starts, of which 174 kept this phase, and r²SCAN+rVV10 refined 18.", "r²SCAN+rVV10": {"a_b_c_A": [5.268, 5.188, 5.186], "angles_deg": [90.0, 90.0, 100.4], "volume_per_cation_site_A3": 34.85, "by_element": {"Y": {"coordination": 6.7, "bond_A": 2.265, "bader_charge_e": 2.25}, "Hf": {"coordination": 6.4, "bond_A": 2.115, "bader_charge_e": 2.71}, "Si": {"coordination": 4.3, "bond_A": 1.699, "bader_charge_e": 3.3}, "O": {"coordination": 3.0, "bond_A": 2.071, "bader_charge_e": -1.39}}}, "r²SCAN": {"a_b_c_A": [5.3, 5.21, 5.19], "angles_deg": [90.0, 90.0, 100.6]}, "PBEsol": {"a_b_c_A": [5.276, 5.191, 5.182], "angles_deg": [90.0, 90.0, 100.7]}, "LDA": {"a_b_c_A": [5.217, 5.141, 5.143], "angles_deg": [90.0, 90.0, 100.5]}, "gap_eV": {"r²SCAN+rVV10": 4.22, "r²SCAN": 4.25, "PBEsol": 3.75, "LDA": 3.7, "HSE06": 5.35}, "last_filled_and_first_empty_levels'_shifts_from_the_polar_phase_eV": {"HSE06": [0.05, -0.13]}, "lowest_sites_found": [{"what": "anion vacancy", "bonded_sites": ["Hf", "Hf", "Si"], "nearest_dopant_A": 2.1}, {"what": "anion vacancy", "bonded_sites": ["Hf", "Hf", "Si"], "nearest_dopant_A": 2.0}]}, "antipolar orthorhombic (Pbca)": {"search": "PET-MAD relaxed 259 starts, of which 201 kept this phase, and r²SCAN+rVV10 refined 5.", "r²SCAN+rVV10": {"a_b_c_A": [5.257, 5.025, 5.057], "volume_per_cation_site_A3": 33.4, "by_element": {"Y": {"coordination": 6.7, "bond_A": 2.278, "bader_charge_e": 2.25}, "Hf": {"coordination": 6.4, "bond_A": 2.117, "bader_charge_e": 2.72}, "Si": {"coordination": 4.9, "bond_A": 1.733, "bader_charge_e": 3.31}, "O": {"coordination": 3.1, "bond_A": 2.082, "bader_charge_e": -1.39}}}, "r²SCAN": {"a_b_c_A": [5.27, 5.041, 5.073]}, "PBEsol": {"a_b_c_A": [5.255, 5.026, 5.055]}, "LDA": {"a_b_c_A": [5.21, 4.983, 5.009]}, "gap_eV": {"r²SCAN+rVV10": 4.45, "r²SCAN": 4.51, "PBEsol": 3.95, "LDA": 3.9, "HSE06": 5.6}, "last_filled_and_first_empty_levels'_shifts_from_the_polar_phase_eV": {"HSE06": [-0.1, -0.03]}, "lowest_sites_found": [{"what": "anion vacancy", "bonded_sites": ["Hf", "Hf", "Hf", "Si"], "nearest_dopant_A": 2.2, "nearest_vacancy_A": 5.6}, {"what": "anion vacancy", "bonded_sites": ["Hf", "Hf", "Hf", "Si"], "nearest_dopant_A": 2.2, "nearest_vacancy_A": 5.6}]}, "tetragonal (P4₂/nmc)": {"search": "PET-MAD relaxed 179 starts, of which 171 kept this phase, and r²SCAN+rVV10 refined 18.", "r²SCAN+rVV10": {"a_b_c_A": [5.122, 5.114, 5.085], "volume_per_cation_site_A3": 33.3, "by_element": {"Y": {"coordination": 7.4, "bond_A": 2.303, "bader_charge_e": 2.26}, "Hf": {"coordination": 6.6, "bond_A": 2.133, "bader_charge_e": 2.73}, "Si": {"coordination": 4.0, "bond_A": 1.646, "bader_charge_e": 3.31}, "O": {"coordination": 3.1, "bond_A": 2.082, "bader_charge_e": -1.4}}, "rms_shift_from_the_pure_phase_A": 0.35, "share_of_Hf_and_Zr_with_eight_bonds_of_those_that_vacancies_allow": 0.72}, "r²SCAN": {"a_b_c_A": [5.138, 5.129, 5.098]}, "PBEsol": {"a_b_c_A": [5.116, 5.113, 5.082]}, "LDA": {"a_b_c_A": [5.069, 5.066, 5.038]}, "gap_eV": {"r²SCAN+rVV10": 4.86, "r²SCAN": 4.87, "PBEsol": 4.3, "LDA": 4.29, "HSE06": 6.04}, "last_filled_and_first_empty_levels'_shifts_from_the_polar_phase_eV": {"HSE06": [-0.11, 0.4]}, "lowest_sites_found": [{"what": "anion vacancy", "bonded_sites": ["Hf", "Hf", "Hf", "Si"], "nearest_dopant_A": 2.1, "nearest_vacancy_A": 6.5}, {"what": "anion vacancy", "bonded_sites": ["Hf", "Hf", "Hf", "Hf"], "nearest_dopant_A": 4.0, "nearest_vacancy_A": 6.5}]}, "non-polar orthorhombic (Pbcn)": {"search": "PET-MAD relaxed 403 starts, of which 95 kept this phase, and r²SCAN+rVV10 refined 5.", "not_found": "In r²SCAN+rVV10 it relaxed to a structure nearer to the polar phase. It ended 0.23 Å rms from the pure polar phase, with 1 atom over 0.7 Å from its sites, and 17% of the way to the Pbcn phase. That end lies at +11.6 meV per formula unit from the polar phase."}}, "r²SCAN+rVV10_structure_of_the_polar_phase": {"cell_A": [[10.518, 0.0, 0.0], [0.0, 10.117, 0.0], [0.0, 0.0, 10.186]], "fractional_positions": {"Y": "0.0155 0.0038 0.9997; 0.5044 0.4919 0.4959; 0.4889 0.7421 0.7469; 0.7432 0.5006 0.2504", "Hf": "0.0146 0.0045 0.5026; 0.0019 0.2445 0.2517; 0.9948 0.2375 0.7410; 0.0060 0.5080 0.9951; 0.9864 0.5115 0.5205; 0.9745 0.7525 0.2599; 0.9821 0.7482 0.7545; 0.2323 0.9999 0.2554; 0.2376 0.0006 0.7565; 0.2654 0.2395 0.9950; 0.2767 0.2173 0.5040; 0.2354 0.5115 0.7439; 0.2746 0.7354 0.9990; 0.2645 0.7400 0.5015; 0.5255 0.0081 0.9963; 0.5158 0.0017 0.4888; 0.4859 0.2435 0.7534; 0.5190 0.5054 0.9984; 0.4901 0.7403 0.2417; 0.7368 0.0173 0.2400; 0.7319 0.0115 0.7392; 0.7869 0.2439 0.9947; 0.7722 0.2462 0.4975; 0.7340 0.5063 0.7522; 0.7641 0.7400 0.9986; 0.7482 0.7479 0.5014", "Si": "0.1982 0.5468 0.2683; 0.4923 0.2517 0.2561", "O": "0.1500 0.1465 0.1316; 0.1186 0.1441 0.3846; 0.1424 0.1325 0.6261; 0.1267 0.1522 0.8711; 0.1601 0.3939 0.2451; 0.0896 0.3938 0.6491; 0.1782 0.4058 0.9377; 0.1486 0.6301 0.1381; 0.0970 0.6140 0.3771; 0.1235 0.6427 0.6242; 0.1140 0.6379 0.8758; 0.0715 0.9035 0.1867; 0.1665 0.8919 0.4206; 0.0653 0.9104 0.6784; 0.1836 0.8943 0.9173; 0.4015 0.1669 0.1493; 0.3533 0.0704 0.3949; 0.3912 0.1089 0.6305; 0.3671 0.1006 0.8872; 0.4078 0.3184 0.3796; 0.3320 0.3502 0.6514; 0.4251 0.3432 0.9213; 0.4008 0.6143 0.1138; 0.3268 0.5966 0.3487; 0.3658 0.6042 0.6177; 0.3639 0.5980 0.8728; 0.3224 0.8505 0.1712; 0.4298 0.8248 0.4250; 0.3142 0.8500 0.6616; 0.4295 0.8443 0.9335; 0.6596 0.1308 0.0963; 0.5907 0.1476 0.3375; 0.6394 0.1447 0.6024; 0.6142 0.1380 0.8575; 0.5565 0.3776 0.1766; 0.6758 0.3900 0.4215; 0.5816 0.3968 0.6873; 0.6858 0.4009 0.9334; 0.6384 0.6380 0.1216; 0.6065 0.6463 0.3722; 0.6386 0.6319 0.6229; 0.6228 0.6331 0.8773; 0.5703 0.9087 0.1695; 0.6779 0.9167 0.4128; 0.5773 0.9121 0.6558; 0.6764 0.9033 0.9129; 0.8934 0.1222 0.1315; 0.8664 0.1175 0.3701; 0.8892 0.1108 0.6211; 0.8660 0.1145 0.8643; 0.8904 0.3704 0.1328; 0.9367 0.3577 0.4039; 0.8423 0.3614 0.6473; 0.9365 0.3535 0.8906; 0.8999 0.6248 0.1249; 0.8553 0.6191 0.3894; 0.8770 0.6157 0.6385; 0.8655 0.6000 0.8817; 0.8198 0.8518 0.1702; 0.9194 0.8502 0.4279; 0.8186 0.8474 0.6719; 0.9223 0.8346 0.9199"}}, "notes_on_the_results": {"doubts": ["The cell that is listed as the polar phase is strongly distorted, and lies 27% of the way to the tetragonal phase. The other energies count from it."]}, "run_times": ["one phase's search with PET-MAD, and its r²SCAN+rVV10 relaxations in our DFT code, 20 runs (94 atoms): 773 to 9,701 s each on 8 vCPUs (AMD EPYC, Intel Xeon).", "tighter r²SCAN+rVV10 relaxations of the phases in our DFT code, 12 runs (94 atoms): 63 to 384 s each on 8 vCPUs (AMD EPYC, Intel Xeon).", "r²SCAN+rVV10 single points in our DFT code, with a search for lower electronic states and Bader charges (94 atoms): 1,094 s on 8 vCPUs (AMD EPYC).", "the phases, bands and saddle relaxed again in r²SCAN, in our DFT code, with steps from PET-MAD (94 atoms): 781 s on 8 vCPUs (AMD EPYC).", "tighter r²SCAN relaxations of the phases in our DFT code (94 atoms): 904 s on 8 vCPUs (Intel Xeon).", "r²SCAN single points in our DFT code, with a search for lower electronic states (94 atoms): 528 s on 8 vCPUs (AMD EPYC).", "the phases, bands and saddle relaxed again in PBEsol, in our DFT code, with steps from PET-MAD (94 atoms): 870 s on 8 vCPUs (AMD EPYC).", "tighter PBEsol relaxations of the phases in our DFT code (94 atoms): 597 s on 8 vCPUs (Intel Xeon).", "PBEsol single points in our DFT code, with a search for lower electronic states (94 atoms): 502 s on 8 vCPUs (Intel Xeon).", "the phases, bands and saddle relaxed again in LDA, in our DFT code, with steps from PET-MAD (94 atoms): 1,148 s on 8 vCPUs (AMD EPYC).", "tighter LDA relaxations of the phases in our DFT code (94 atoms): 166 s on 8 vCPUs (AMD EPYC).", "LDA single points in our DFT code, with a search for lower electronic states (94 atoms): 133 s on 8 vCPUs (AMD EPYC).", "HSE06 single points in our DFT code, with a search for lower electronic states (94 atoms): 63 s on one H100.", "r²SCAN+rVV10 single points in our DFT code, with a search for lower electronic states, 2 runs (94 atoms): 216 to 217 s each on 8 vCPUs (AMD EPYC)."]}